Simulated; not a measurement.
{"series": "Films of N-terminated TiN(111) between two crystals of Co(0001)", "what_changes": "the film's thickness", "about": "These values are gathered from the members' own records, and the series may have further members that aren't given here. A pair of members is compared in the methods that have both. The methods disagree on it if two put it in opposite orders, each by more than any stated margin, and it's otherwise too close to tell if one is within that margin. Signs are counted likewise. A percentage is null where the mean size is within the margin. Agreement between methods doesn't show that they're right.", "quantities": [{"quantity": "the specific resistance at 300 K, in fΩ m²", "methods_and_checks": ["Landauer transmission at zero bias between perfect leads, by plane-wave DFT, with every method on one structure. The value is 1/G − (1/G₁ + 1/G₂)/2, where G₁ and G₂ are the ballistic conductances of the two leads alone. In a magnet each spin's resistance is found alone, and the two are combined in parallel. This method missed its lab check. On sharp joins of 27 pairs of elemental metals, the main method differed from the resistances measured in cold, mostly sputtered multilayers by a factor of 1.8 on average, with 16 too high, and several off by over threefold. A magnet counted by a quarter of the sum of its two spins' resistances. Without the 4 pairs that mix most in those samples the mean factor was 1.6. Where two pairs' measurements differ by over 75%, it ordered them rightly 83% of the time. Through a layer of h-BN it was many orders of magnitude under the one measurement, whose transferred sheet may not have been in clean contact. We found no usable measurement for a conducting liner, a residue or a compound's join."], "members": [{"member": "3 atomic planes of N-terminated TiN(111)"}, {"member": "7 atomic planes of N-terminated TiN(111)"}]}, {"quantity": "the work of adhesion (the least, where several interfaces were parted), in J/m²", "methods_and_checks": ["Plane-wave DFT, at 0 K, with the other methods as single points. Works of adhesion missed our lab check, on 12 similar pairs, nearly all with Cu. Clean cells at 0 K differed from the measurements, most of which were made hot, by 99% of their size on average (10 too high)."], "members": [{"member": "3 atomic planes of N-terminated TiN(111)"}, {"member": "7 atomic planes of N-terminated TiN(111)"}]}]}